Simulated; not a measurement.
{"formula": "Ag2HgGeSeS3", "space_group": "Cm", "property": "surface energy and band edges", "of": {"face": "(1 1 0)", "terminations": ["half a plane of Hg, with Se at 0.75 Å beneath it as cut", "half a plane of Hg, with S at 0.91 Å beneath it as cut"]}, "method": {"name": "r²SCAN on a slab, with HSE06 for the band edges that are marked so", "program": "dft", "known_error": "In our tests on ten faces, ionisation energies were on average 0.4 eV off in HSE06 and 0.8 in r²SCAN, and up to 1.1 and 1.7 too low (MgO), and seven faces' affinities 0.3 and 0.4 eV off on average, and up to 0.9 and 1.2; the surface energy is untested."}, "notes": ["The cut leaves half of one plane on each side, and a face that ends in a whole plane can have very different values.", "The cut breaks 4.0 Hg–S (2.62 Å), 2.7 Ag–S (2.52 Å), 2.7 Ag–Se (2.70 Å) and 1.3 Hg–Se (2.64 Å) bonds per nm², for the two new faces together.", "The slab's two sides differ, so its energy and stress are their means, and any pair of numbers is in the order of the terminations.", "The slab is bare and stoichiometric. A learned potential (PET-OMat) chose its cut and starting positions, from which r²SCAN relaxed it, with its middle held. A reconstruction may have been missed.", "The values leave out spin–orbit coupling.", "The remaining notes are on the crystal's structure and ground state.", "r²SCAN puts Cu's and Ag's filled d levels too high, so such a compound's gap is typically 0.6 to 1.1 eV too narrow, and can close."], "caution": "Some of these results are doubtful; see the notes after them.", "structure": {"cell": {"a": 8.126, "b": 7.978, "c": 7.123, "beta": 124.17}, "sites": [["Ag", "4b", 0, 0.2253, 0], ["Hg", "2a", 0.4688, 0, 0.4895], ["Ge", "2a", 0.9711, 0, 0.4808], ["Se", "2a", 0.3238, 0, 0.7404], ["S", "2a", 0.8569, 0, 0.7018], ["S", "4b", 0.369, 0.2762, 0.2513]], "relaxed_in": "r²SCAN", "starting_structure": "a calculated one from the Open Quantum Materials Database", "slab": {"atoms": 64, "thickness_A": 20.6, "surface_cell": {"a": 7.12, "b": 10.75, "gamma": 76.2}}}, "values": {"mean_surface_energy_J_per_m2": 0.29, "ionisation_energy_eV": [5.49, 5.5], "electron_affinity_eV": [5.07, 5.07], "ionisation_energy_hse06_eV": [5.89, 5.9], "electron_affinity_hse06_eV": [4.85, 4.86], "mean_tensile_surface_stress_averaged_over_directions_N_per_m": 0.0, "outer_atoms_move_out_from_slab_middle_A": [{"Hg": -1.04}, {"Hg": -1.18}]}, "ground_state": {"method": "r²SCAN", "program": "dft", "energy_above_hull_meV_per_atom": 14, "magnetic_order": "none"}, "notes_on_the_results": {"notes": ["Relaxing moves Hg atoms by up to 1.3 Å, so the values are of a face that has rearranged, and may no longer end as it was cut."]}, "run_times": {"this_property": ["The learned potential PET-OMat, first guess at the structure, which DFT may not use (8 atoms): 9 s on 4 vCPUs (AMD EPYC).", "The learned potential PET-OMat, screening and relaxations of candidate slabs, 4 runs (at most 128 atoms): from 43 s (1 face) to 7.8 min (14 faces) on 16 vCPUs, summing to 11 min.", "r²SCAN single point, 19 runs: from 21 s (16 atoms, 84 k-points) to 4.8 min (64 atoms, 40 k-points, cell with vacuum) on 16 vCPUs (AMD EPYC), summing to 35 min.", "r²SCAN single point, 3 runs: from 21 s (8 atoms, 150 k-points) to 68 s (24 atoms, 16 k-points, cell with vacuum) on 4 vCPUs (AMD EPYC), summing to 1.9 min.", "r²SCAN relaxation in a fixed cell, 6 runs (cell with vacuum): from 60 s (24 atoms, 16 k-points, 7 steps) to 4.3 min (64 atoms, 12 k-points, 7 steps) on 16 vCPUs (AMD EPYC), summing to 15 min.", "r²SCAN single point with band energies, 3 runs (cell with vacuum): from 73 s (40 atoms, 16 k-points, bands at 20 k-points) to 3.0 min (64 atoms, 12 k-points, bands at 17 k-points) on 16 vCPUs (AMD EPYC), summing to 6.9 min.", "r²SCAN single point with band energies, 2 runs (8 atoms, bands at 1 k-point): 15 s (75 k-points) and 19 s (100 k-points) on 4 vCPUs (AMD EPYC).", "HSE06 single point with band energies (8 atoms, 75 k-points, bands at 2 k-points): 54 s on 16 vCPUs (AMD EPYC).", "HSE06 single point (48 atoms, 6 k-points, cell with vacuum): 65 min on 16 vCPUs (AMD EPYC).", "Together these used 36 vCPU-hours.", "These runs were for 5 cuts of its faces together."]}}